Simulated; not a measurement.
{"formula": "Ni7AlSb2P2", "space_group": "I4/mmm", "property": "plasma frequency and Fermi velocity", "method": {"name": "r²SCAN", "program": "The DFT code and BoltzTraP2 26.3.1", "known_error": "In our tests on 28 metals, its plasma frequencies missed the measured ones by 13% in the median and were mostly too high, most of all in the magnets Fe and FeSn, at 1.7 and 2.6 times the measured."}, "notes": ["BoltzTraP2 interpolated the bands from 828 irreducible k-points. The sums over the Fermi surface are at 300 K, without spin–orbit coupling. The plasma frequency is Drude's, unscreened. All electrons are taken to have one mean free path λ, which isn't calculated. Correlations that make electrons heavier are left out."], "structure": {"cell": {"a": 3.564, "c": 27.24}, "sites": [["Ni", "2a", 0, 0, 0], ["Ni", "4e", 0, 0, 0.1924], ["Ni", "8g", 0, 0.5, 0.0654], ["Al", "2b", 0, 0, 0.5], ["Sb", "4e", 0, 0, 0.2894], ["P", "4e", 0, 0, 0.1118]], "relaxed_in": "r²SCAN", "starting_structure": "a calculated one from the Alexandria database"}, "values": {"plasma_frequency_eV": 4.28, "rms_fermi_velocity_1e5_m_per_s": 6.25, "resistivity_times_mean_free_path_1e-16_ohm_m2": 17.7, "lowest_plasma_frequency_eV": 2.26, "highest_plasma_frequency_eV": 5.0, "resistivity_times_mean_free_path_along_best_axis_1e-16_ohm_m2": 13.3, "resistivity_times_mean_free_path_along_worst_axis_1e-16_ohm_m2": 52.8}, "ground_state": {"method": "r²SCAN", "program": "dft", "energy_above_hull_meV_per_atom": 89, "magnetic_order": "none"}, "notes_on_the_results": {"notes": ["The plasma frequency is 5.00 eV in the ab plane and 2.26 along c, with a root mean square of 4.28. On their own k-mesh, these sums have 0.26 states per eV and atom at the Fermi level.", "The resistivity times λ is 13.3 × 10⁻¹⁶ Ω m² in the ab plane and 52.8 along c, with a harmonic mean of 17.7."]}, "run_times": {"this_property": ["r²SCAN single point with band energies (12 atoms, 256 k-points, bands at 63 k-points): 28 s on 4 vCPUs (Intel Xeon).", "r²SCAN single point with band energies, 6 runs (12 atoms, 256 k-points): from 7 s (bands at 132 k-points) to 67 s (bands at 335 k-points) on 16 vCPUs, summing to 2.6 min.", "BoltzTraP2, band interpolation and Boltzmann transport, 4 runs (12 atoms, 13 bands): from 4 s (132 irreducible k-points) to 11 s (828 irreducible k-points) on 4 vCPUs (AMD EPYC), summing to 28 s.", "Together these used 45 vCPU-minutes."]}}